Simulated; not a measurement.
{"formula": "C10H10N2O", "space_group": "P-1", "property": "refractive index and optical absorption", "method": {"name": "r²SCAN+rVV10 by independent particles, moved to HSE06's gap, without excitons, local fields, phonons or spin–orbit coupling", "program": "dft", "known_error": "In our tests on three crystals of molecules or rare-gas atoms the refractive index was 6 to 9% too high, partly because their relaxed cells are denser than the measured ones."}, "notes": ["Local fields, which are strong in a molecule or a molecular ion, would lower the index most along its bonds, and can halve the birefringence, though they hardly changed a carbonate's.", "The onsets rest on HSE06's gap, which is too narrow in such crystals, and leave out excitons, which lower a real edge and so take back much of that error, or reverse it. In our two tests, that gap lay 0.3 and 0.4 eV above the measured edge of absorption.", "Coordinates of k are in the reciprocal axes of the conventional cell.", "The remaining notes are on the crystal's structure and ground state.", "In a crystal of molecules, the gap in r²SCAN+rVV10 was typically 35 to 45% narrower than by G₀W₀ in our tests."], "structure": {"cell": {"a": 5.603, "b": 7.489, "c": 10.144, "alpha": 107.26, "beta": 101.13, "gamma": 95.28}, "sites": [["C", "2i", -0.0079, 0.4323, 0.3021], ["C", "2i", 0.0358, 0.2986, 0.0604], ["C", "2i", 0.0641, 0.8243, 0.0874], ["C", "2i", 0.1, 0.6898, 0.8359], ["C", "2i", 0.2223, 0.5437, 0.3395], ["C", "2i", 0.2318, 0.0447, 0.3755], ["C", "2i", 0.2675, 0.4126, 0.0998], ["C", "2i", 0.3208, 0.9321, 0.1286], ["C", "2i", 0.3601, 0.5329, 0.2374], ["C", "2i", 0.3931, 0.0726, 0.2796], ["H", "2i", 0.0978, 0.0931, 0.6198], ["H", "2i", 0.1188, 0.5588, 0.6203], ["H", "2i", 0.2804, 0.7745, 0.8625], ["H", "2i", 0.2967, 0.6402, 0.4462], ["H", "2i", 0.3876, 0.2179, 0.2787], ["H", "2i", 0.3719, 0.4057, 0.0196], ["H", "2i", 0.3377, 1.0078, 0.0529], ["H", "2i", 0.4191, 0.9307, 0.6676], ["H", "2i", 0.4493, 0.83, 0.1144], ["H", "2i", 0.4602, 0.3804, 0.7338], ["O", "2i", 0.289, 0.1294, 0.5047], ["N", "2i", 0.0142, 0.9283, 0.3151], ["N", "2i", 0.075, 0.175, 0.8251]], "relaxed_in": "r²SCAN+rVV10", "starting_structure": "a measured one from the Crystallography Open Database"}, "values": {"refractive_index_at_long_wavelengths": 1.85, "electronic_permittivity": 3.42, "refractive_index_at_589_nm": 1.93, "refractive_index_at_589_nm_by_polarisation": {"at 27° from b": 1.55, "at 29° from a": 1.89, "at 31° from c": 2.28}, "birefringence_at_long_wavelengths": 0.59, "birefringence_at_589_nm": 0.724, "abbe_number": 13, "onset_of_direct_absorption_at_1_per_μm_eV": 3.71, "onset_above_band_gap_eV": 0.02, "onset_of_direct_absorption_at_10_per_μm_eV": 3.76, "direct_absorption_at_589_nm_per_μm": 0, "efficiency_of_an_ideal_solar_cell_0.5_μm_thick_by_direct_absorption_percent": 0.5}, "ground_state": {"method": "r²SCAN+rVV10", "program": "dft", "energy_above_hull_meV_per_atom": 200, "magnetic_order": "none"}, "notes_on_the_results": {"notes": ["Every transition is moved up by 0.82 eV, which makes the least direct gap 3.71 eV, as in HSE06. The band gap in HSE06 is 3.69 eV, and without phonons nothing is absorbed between the two.", "The transition across r²SCAN+rVV10's least direct gap, at the zone-boundary point k = (0.5, 0, 0), is forbidden or nearly so: its Kane energy 2|p|²/m is under 0.01 eV. The first transition at that point whose mean Kane energy is 1 eV or more lies 0.16 eV higher. But absorption is strong just above that gap, so the transition across the least direct gap doesn't describe the edge.", "Some polarisation reaches 1 per μm at 3.71 eV, and at 3.98 eV all of them do, a spread of 0.27 eV. The first polarisation lies at 34° from c and the last at 20° from a, 88° apart.", "Up to 11 eV, the mean ε₂, smoothed by 0.1 eV, has 5 peaks, of which the lowest in energy and the most prominent are 5.8 at 4.0 eV, 1.9 at 5.3 eV, 2.5 at 6.1 eV and 2.8 at 6.8 eV.", "The remaining notes are on the crystal's structure and ground state.", "Its volume ends 8% smaller and its cell's b ends 8% shorter than in the measured structure from which it began. The calculation leaves out thermal and zero-point expansion."]}, "run_times": {"this_property": ["HSE06 single point with band energies (46 atoms, 30 k-points, bands at 7 k-points): 47 s on 16 vCPUs (Intel Xeon).", "r²SCAN+rVV10 single point with independent-particle optics (46 atoms, 60 k-points, 168 bands, k·p interpolation between the k-points): 46 s on 16 vCPUs (Intel Xeon).", "r²SCAN+rVV10 single point with independent-particle optics (46 atoms, 60 k-points, 1 k-point for the optics, 62 empty bands): 15 s on 16 vCPUs (AMD EPYC).", "Together these used 29 vCPU-minutes."]}}